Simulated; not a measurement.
{"formula": "Fe2ScO2(BO3)", "space_group": "Pbam", "property": "band gap and magnetic moments under pressure", "method": {"name": "r²SCAN+U (U = 2.5 eV on Fe), from cells of slightly less and more volume with the shape and atoms relaxed, at 0 K", "program": "dft", "known_error": "In our tests of r²SCAN on nine mostly stiff crystals without moments, the gap's dE/d ln V was on average 1.0 eV from the measured one and its dE/dP 7 meV per GPa, though a soft crystal's error per GPa can be many times that, and those tests say nothing of a magnet's slopes."}, "notes": ["The remaining notes are on the crystal's structure and ground state.", "In our tests on oxides, the gap in r²SCAN with a U missed measured ones by 0.5 eV on average, and was about as often too wide as too narrow.", "r²SCAN+U can choose the wrong magnetic order, or give one to a crystal that really has none."], "caution": "The crystal's structure or ground state is in some doubt; see the notes after the results.", "structure": {"cell": {"a": 9.57, "b": 12.503, "c": 3.162}, "sites": [["Fe", "2a", 0, 0, 0], ["Fe", "2d", 0, 0.5, 0.5], ["Fe", "4g", 0.001, 0.2772, 0], ["Sc", "4h", 0.2423, 0.116, 0.5], ["B", "4h", 0.23, 0.8631, 0.5], ["O", "4g", 0.1047, 0.1415, 0], ["O", "4g", 0.114, 0.5828, 0], ["O", "4h", 0.1257, 0.3618, 0.5], ["O", "4h", 0.1577, 0.7676, 0.5], ["O", "4h", 0.1567, 0.9583, 0.5]], "relaxed_in": "r²SCAN+U (U = 2.5 eV on Fe)", "starting_structure": "a calculated one from the Materials Project"}, "values": {"gap_slope_with_pressure_meV_per_GPa": -16.1, "gap_slope_with_log_volume_eV": 2.57, "least_direct_gap_slope_with_log_volume_eV": 2.57, "log_moment_slope_with_log_volume": 0.04, "hydrostatic_bulk_modulus_GPa": 160}, "ground_state": {"method": "r²SCAN+U", "program": "dft", "energy_above_hull_meV_per_atom": 0, "band_gap_eV": 2.24, "magnetic_order": "ferrimagnetic", "kind_of_order_is_decided_in_this_method": false}, "notes_on_the_results": {"notes": ["With 2% less and more volume (steps of 0.02 in ln V), and the shape and atoms relaxed, in the same magnetic order, the pressure changes by +3.35 and −3.04 GPa, which is a bulk modulus of 160 GPa. Each 1% of volume changes a by 0.32%, b by 0.23% and c by 0.46%.", "The r²SCAN+U gap changes by −51 meV when squeezed and by +51 meV when stretched, so dE/d ln V is 2.57 eV and dE/dP is −16.1 meV per GPa.", "The gap stays direct, so the least direct gap has nearly the same slope.", "The integral of the spin density's size, which is 0.88 μB per atom, changes by −0.08% when squeezed and by +0.07% when stretched, so d ln m/d ln V is 0.04. The net moment doesn't change.", "The remaining notes are on the crystal's structure and ground state.", "The lowest calculated mixture of competing phases rests on the fitted energy of Fe, with which that metal's compounds are usually off by 0.1 eV for each of its atoms, and seldom by over 0.3. Alloys and other metal-rich compounds of Fe are left out in r²SCAN+U, and one of them might lower the mixture.", "The magnetic order is undecided, since the lowest states are too close to rank with confidence."]}, "run_times": {"this_property": ["r²SCAN+U relaxation in a fixed cell, 6 runs (36 atoms, 108 k-points, spin-polarised): from 94 s (2 steps) to 3.8 min (5 steps) on 16 vCPUs (Intel Xeon), summing to 16 min.", "r²SCAN+U single point with band energies, 3 runs (36 atoms, 108 k-points, bands at 38 k-points, spin-polarised): 62 s to 1.8 min each on 16 vCPUs (Intel Xeon), summing to 4.0 min.", "Together these used 5.3 vCPU-hours."]}}